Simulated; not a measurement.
{"title": "A matched pair for the selective deposition of Ru: Ru(dmbd)(CO)₃, with hexyne as the inhibitor, on TiN(100) and on Si₃N₄", "precursor": "Ru(dmbd)(CO)₃ [tricarbonyl(2,3-dimethylbutadiene)ruthenium]", "inhibitor": "hexyne [3-hexyne]", "co-reactant": "H₂ [hydrogen]", "series": ["Selective deposition: each precursor, after hexyne [3-hexyne], on two surfaces. The first is bare TiN(100), and the second is amorphous Si₃N₄ with 4.3 NH₂ and 4.3 NH per nm²", "Selective deposition: Ru(dmbd)(CO)₃ [tricarbonyl(2,3-dimethylbutadiene)ruthenium], after each inhibitor, on two surfaces. The first is bare TiN(100), and the second is amorphous Si₃N₄ with 4.3 NH₂ and 4.3 NH per nm²"], "method": "Plane-wave PAW DFT, on periodic slabs. Learned potentials quenched any glass and proposed the poses and paths, and r²SCAN+rVV10 refined the lowest, so it gives the structures, bond lengths and charges. The other functionals' energies are single points on those structures, with hybrids only where the slab has a gap. A lower pose or path may exist, and only a few sorts of first reaction were searched. On a layer those were up to three sorts at what is left of the surface, and one attack on the inhibitor.", "known_errors": "Such calculations failed our test of whether they predict a measured selectivity. A kinetic rule, which we fixed beforehand, turned their energies into a call of growth on one surface, on the other, or with no selectivity. It was right for 22 of 50 published cases (44%), where always saying “no selectivity” is right for 25. Of the 25 selective cases it got 6 and had 3 backwards, and it called 9 of the other 25 selective. Where all the functionals agreed it was right for 19 of 38. On 24 further cases it got 11, as does that same guess. This tests the slabs, the energies and that rule together, and says nothing of any one energy's accuracy. The simpler comparisons of rates that are given here weren't tested themselves, and neither they nor the methods' agreement should be read as a forecast of whether or where a film grows. Each surface is one small, ideal patch, which is taken to stay as it is. A rate is that of the most reactive site that was found, however scarce, so a face with few such sites can seem as reactive as one with many. Steps, grain boundaries, dirt, later reactions, the precursor's decomposition in the gas and the growth of nuclei are left out, so a ratio of first steps' rates isn't a film's selectivity. This method's transition states missed our check against measurements: r²SCAN+rVV10 put 18 of 19, mostly of small molecules on silicon and metals, lower against the gas than experiments do, and was off by 0.38 eV on average (76% of their mean size, or 3.7 decades in a rate at 250 °C), and rev-vdW-DF2 by 0.30 eV (59%). A second check judged r²SCAN+rVV10's mean errors by pass marks that we fixed beforehand. Its measurements are mostly of small molecules, and its desorptions mostly of weakly bound ones, near 200 K. The 55 free-energy barriers to desorption from metals were 22% off, mostly too high, which passes, but is no better than guessing one value for all (rev-vdW-DF2 was 30% off, mostly too low, and misses). Without Au and Ag r²SCAN+rVV10's error is 32%, which would miss. The 31 on bare oxides and graphite were 18% off, which passes (rev-vdW-DF2 was 29% off, and misses). The 20 prefactors of desorption were 1.5 decades off, mostly too high, which only just passes, but is no better than guessing one value for all. The 16 free-energy barriers to a first reaction on metals were 26% off, mostly too low, which misses (rev-vdW-DF2 was 26% off, mostly too low, and misses). The 14 free-energy barriers to a layer's decomposition on metals were 51% off, mostly too high, which misses, and is no better than guessing one value for all (rev-vdW-DF2 was 50% off, and misses). The worst was four times too high, in a perfect layer that left its fragments no free site, and 3 more layers gave no value. The 10 chances that a precursor reacts at a collision were 4.2 decades off, too high in 8, which misses, and is no better than guessing one value for all (rev-vdW-DF2 was 4.0 decades off, too high in 8, and misses). About half of those references are our estimates from the dose that saturates a face, whereas the calculation is for its best site. The 12 chances that H₂ or CH₄ reacts at a collision with a metal were 1.6 decades off, too high in 12, which passes (rev-vdW-DF2 was 1.0 decades off, too high in 10, and passes). The 43 full layers' densities were 27% off, which misses. On metals the outcome was right for 42 of 43 molecules that react on heating, and 18 of 27 that leave whole, which misses. Another 5 of its slowest cases hadn't ended. No rate was checked for a precursor of Mo, Ru or Hf, on a native oxide, or for any precursor on a layer. The Si₃N₄ slab isn't in its lowest form. The values here count from the slab as it was prepared, unless they say otherwise.", "definitions": "Energies are electronic ones, in eV, with no zero-point term. A binding energy, a top and a reaction energy count from the surface and the molecule apart, and are negative where they lie lower. A reaction's top is its highest saddle, or what stands in for one, and its products may lie higher still. Its barrier is that top above the whole molecule's bound state, as it's given. No barrier was searched between that state and the gas or a path's start, so the desorption barrier is taken as the binding's size. A reaction's values are those of the site where its path was followed, and its product may lie lower at another. A table of the fastest reaction's rates takes each method's own fastest at each temperature. But on a layer each reaction's way in from the gas was followed too, and gives the top where it's the harder step. A layer's loss counts from the intact layer, with any co-reactant apart. It's that of one of the better-held molecules, so a weaker one may go sooner, and the last ones later. A method that has no value for it is given r²SCAN+rVV10's in the fates. Those and the uptakes are a freshly dosed layer's, before any co-reactant. A star marks what is bound to the surface, and ·H a molecule or ligand that has taken up a hydrogen.", "rates": {"about": "Rates are by transition-state theory, from each named method's energies on r²SCAN+rVV10's structures, with a value for each temperature. The spread is the range of the methods' logarithms. rev-vdW-DF2 and optB88-vdW are close kin, so their agreement shows little. Gases are ideal, with their translation, rigid rotation, symmetry number and spin. Calculated vibrations are r²SCAN+rVV10's harmonic ones, of the whole molecule and of the surface's light atoms that it engages. A small imaginary one counts as real, and any under 50 cm⁻¹ is raised to that. Estimated vibrations come from a rule of ours, which turns a gas's rigid motions into soft vibrations and is fitted to calculated ones, so their prefactors are only typical ones. On 919 calculated states, most of them outside that fit, it misses the free energy's thermal part by 12% on average (about 13-fold in a rate at 280 °C), and by far more with bulky ligands, so it's shifted to match a like calculated state where there is one. For a bulky precursor that is bonded or reacting on an insulator's layer, that shift instead comes from fits of ours to how tightly its structure is held, made on about 4,000 calculated states. With each face left out in turn, they miss those states' thermal part by 5% on average (about threefold in a rate at 250 °C). They're less sure in the most crowded states, and at a top that is no saddle. On a conductor's layer the same fits are used, and are less sure, since they were made on insulators. They're corrected there by half of their mean miss on the clean face, for that precursor or else for others. Every site is taken to cover 0.2 nm², to match the calculated one, to ignore its neighbours and to trap each molecule that strikes it while it's empty. Desorption follows from that by detailed balance. “At once” marks a constant over kT/h, about 10¹³ s⁻¹, where this theory fails and no spread is given. A reaction's rate is how fast an unreacted site is converted for good, if that were its only reaction. A product can fall back until its by-product leaves, or until a further step uses it up, which is assumed to take a second. Only the time that a site spends unreacted is counted, so a rate can exceed that step's. A layer's group that leaves as a molecule counts as lost only once it's in the gas. An H atom that splits off an arriving molecule on a metal is assumed not to return. The rate includes the wait for a molecule, so it can't exceed the collisions, and methods that all reach that limit may still differ on the barrier. Tunnelling, other conformers and a weakly bound molecule's free gliding are left out, so the spread isn't the whole error. These are single steps on an ideal face, and not rates of growth.", "celsius": [150, 250, 350], "pressures_Pa": {"precursor": 10, "inhibitor": 100, "co-reactant": 100}}, "surfaces": {"TiN(100)": {"is": "bare TiN(100)", "work_function_eV": {"r²SCAN+rVV10": 2.79}}, "Si₃N₄": {"is": "amorphous Si₃N₄ with 4.3 NH₂ and 4.3 NH per nm²", "note": "This is one patch of 1.2 nm² of one glass, whose sites differ from each other and from other patches'. Its top has tetrahedra that share an edge, which may be unusually reactive.", "slab's_band_edges_from_the_vacuum_eV": {"r²SCAN+rVV10": {"highest_filled": -4.53, "lowest_empty": -0.76}, "HSE06-D3(BJ)": {"highest_filled": -5.15, "lowest_empty": -0.75}}}}, "precursor_on_the_clean_surfaces": {"TiN(100)": {"cell": "1.16 nm², 104 atoms before the gas, 3×3 k-points and 540 eV", "whole_molecule": {"held_by": "3 bonds between its O and the face's Ti and 4 bonds between its C and the face's Ti", "shortest_distances_Å": {"its O to the face's Ti": 2.14, "its C to the face's Ti": 2.27}, "its_most_stretched_bond": "C–O, by 6%", "bader_charge_of_the_bound_molecule_e": -1.29, "binding_energy_eV": {"r²SCAN+rVV10": -1.79, "rev-vdW-DF2": -1.26, "optB88-vdW": -1.52, "spread": "0.53 eV (30%)"}, "vibrations": "calculated", "desorption": {"log10_prefactor_per_second_at_250_C": 20.4, "log10_rate_constant_per_second": {"r²SCAN+rVV10": [-0.4, 3.6, 6.3], "rev-vdW-DF2": [5.9, 8.7, 10.6], "optB88-vdW": [2.8, 6.2, 8.5], "spread": [6.3, 5.1, 4.3]}}}, "fastest_reaction_by_r²SCAN+rVV10_at_250_C": {"equation": "Ru(dmbd)(CO)₃ → Ru(CO)₃* + dmbd*", "doubts": ["Some of these results are doubtful; see the notes after them."], "sort": "scission of its Ru–dmbd bond", "lengths_at_its_top_Å": {"Ru–C, parting": 4.35}, "bader_charge_of_the_gas's_atoms_at_its_end_e": -1.04, "barrier_eV": {"rev-vdW-DF2": 0.77, "optB88-vdW": 0.6}, "vibrations": "calculated and estimated", "log10_prefactor_per_second_at_250_C": 13.1, "notes_on_the_results": {"doubts": ["A constrained structure stands in for its transition state, so its rate is rough.", "On its path the molecule comes near its periodic image, so the values include that contact."]}}, "other_reactions": [{"equation": "Ru(dmbd)(CO)₃ → RuC₉H₁₀O₃*, with new covalent bonds", "notes_on_the_results": {"doubts": ["At 250 °C its product mostly falls back."]}}, {"equation": "Ru(dmbd)(CO)₃ → Ru(dmbd)(CO)₂* + CO*", "doubts": ["Some of these results are doubtful; see the notes after them."], "notes_on_the_results": {"doubts": ["At 250 °C its product mostly falls back.", "Its reaction energy is that of a lower form of the product, to which no way was calculated."]}}]}, "Si₃N₄": {"cell": "1.16 nm², 105 atoms before the gas, 1×1 k-points and 540 eV", "doubts": ["Some of these results are doubtful; see the notes after them."], "whole_molecule": {"held_by": "no bond or hydrogen bond, going by distances", "shortest_distances_Å": {"its C to the face's H": 2.4}, "bader_charge_of_the_bound_molecule_e": -0.02, "binding_energy_eV": {"r²SCAN+rVV10": -0.78, "rev-vdW-DF2": -0.67, "optB88-vdW": -0.92, "HSE06-D3(BJ)": -0.88, "ωB97M-V": -0.84, "spread": "0.25 eV (32%)"}, "vibrations": "calculated", "desorption": {"log10_prefactor_per_second_at_250_C": 17.9, "log10_rate_constant_per_second": {"r²SCAN+rVV10": [9.8, 11.4, 12.4], "rev-vdW-DF2": [11.2, 12.5, "at once"], "optB88-vdW": [8.2, 10.1, 11.3], "HSE06-D3(BJ)": [8.6, 10.4], "ωB97M-V": [9.1, 10.8, 11.9]}}}, "fastest_reaction_by_r²SCAN+rVV10_at_250_C": {"equation": "Ru(dmbd)(CO)₃ → Ru(dmbd)(CO)₂* + CO", "sort": "loss of its CO to the gas", "lengths_at_its_top_Å": {"Ru–C, parting": 1.86, "Ru–N, forming": 2.95}, "barrier_eV": {"rev-vdW-DF2": 1.71, "optB88-vdW": 1.68, "HSE06-D3(BJ)": 1.92, "ωB97M-V": 2.08}, "reaction_energy_with_the_by_product_in_the_gas_eV": {"r²SCAN+rVV10": 0.2, "rev-vdW-DF2": 0.27, "optB88-vdW": 0.02, "HSE06-D3(BJ)": 0.03, "ωB97M-V": -0.07, "spread": "0.34 eV (170%)"}, "desorption_barrier_of_the_by_product_eV": {"r²SCAN+rVV10": 0.16, "rev-vdW-DF2": 0.13, "optB88-vdW": 0.21, "HSE06-D3(BJ)": 0.18, "ωB97M-V": 0.16, "spread": "0.08 eV (50%)"}, "vibrations": "calculated", "log10_prefactor_per_second_at_250_C": 13.6}, "other_reactions": [{"equation": "Ru(dmbd)(CO)₃ → RuC₉H₁₀O₃(NH₂)*, with what it took from the face in brackets"}, {"equation": "N–H* + Ru(dmbd)(CO)₃ → N–Ru(CO)₃(dmbd·H)*", "notes_on_the_results": {"doubts": ["At 250 °C its product mostly falls back.", "A path with a saddle 0.88 eV lower was passed over, for its poorer product or its other stages."]}}], "notes_on_the_results": {"doubts": ["D3's coefficients for Ru switch near these structures, by a step of about 0.09 eV for each such atom, so HSE06-D3(BJ)'s values are less sure."]}}}, "inhibitor_on_the_clean_surfaces": {"TiN(100)": {"cell": "1.16 nm², 104 atoms before the gas, 3×3 k-points and 510 eV", "whole_molecule": {"held_by": "2 bonds between its C and the face's Ti", "shortest_distances_Å": {"its C to the face's Ti": 2.04}, "its_most_stretched_bond": "C–C, by 9%", "bader_charge_of_the_bound_molecule_e": -0.81, "binding_energy_eV": {"r²SCAN+rVV10": -1.14, "rev-vdW-DF2": -0.75, "optB88-vdW": -0.95, "spread": "0.39 eV (34%)"}, "vibrations": "calculated", "desorption": {"log10_prefactor_per_second_at_250_C": 17.9, "log10_rate_constant_per_second": {"r²SCAN+rVV10": [4.8, 7.4, 9.0], "rev-vdW-DF2": [11.1], "optB88-vdW": [7.0, 9.1]}}}, "fastest_reaction_by_r²SCAN+rVV10_at_250_C": {"equation": "hexyne → C₆H₉* + H*, by C–H scission, on the face's metal atoms", "doubts": ["Some of these results are doubtful; see the notes after them."], "sort": "scission of one of its C–H bonds on the face's metal atoms", "lengths_at_its_top_Å": {"C–H, parting": 1.64}, "bader_charge_of_the_gas's_atoms_at_its_end_e": -1.1, "barrier_eV": {"r²SCAN+rVV10": 1.34, "rev-vdW-DF2": 1.21, "optB88-vdW": 1.23, "spread": "0.13 eV (10%)"}, "top_eV": {"r²SCAN+rVV10": 0.21, "rev-vdW-DF2": 0.46, "optB88-vdW": 0.28, "spread": "0.25 eV (119%)"}, "reaction_energy_eV": {"r²SCAN+rVV10": -0.83, "rev-vdW-DF2": -0.46, "optB88-vdW": -0.69, "spread": "0.37 eV (45%)"}, "vibrations": "calculated", "log10_prefactor_per_second_at_250_C": 13.6, "notes_on_the_results": {"doubts": ["By r²SCAN+rVV10 at 250 °C its H could return within a second, so its rate holds only if that H is carried off.", "Its reaction energy is that of a lower form of the product, to which no way was calculated."]}}, "log10_rate_of_the_fastest_reaction_per_site_per_second": {"r²SCAN+rVV10": [-0.8, 0.0, 0.2], "rev-vdW-DF2": [-3.1, -2.4, -1.8], "optB88-vdW": [-1.0, -0.6, -0.4], "spread": [2.3, 2.4, 2.0]}, "other_reactions": [{"equation": "hexyne → C₆H₁₀*, with new covalent bonds", "r²SCAN+rVV10": {"top_eV": -0.08, "reaction_energy_eV": -0.85}, "notes_on_the_results": {"doubts": ["At 250 °C its product mostly falls back."]}}, {"equation": "hexyne → C₆H₉* + H*, by C–H scission, with the H going to the face's N", "r²SCAN+rVV10": {"top_eV": 0.12, "reaction_energy_eV": -0.33}, "notes_on_the_results": {"doubts": ["At 250 °C its product mostly falls back."]}}]}, "Si₃N₄": {"cell": "1.16 nm², 105 atoms before the gas, 1×1 k-points and 510 eV", "whole_molecule": {"held_by": "no bond or hydrogen bond, going by distances", "shortest_distances_Å": {"its C to the face's H": 2.4}, "bader_charge_of_the_bound_molecule_e": 0.0, "binding_energy_eV": {"r²SCAN+rVV10": -0.74, "rev-vdW-DF2": -0.69, "optB88-vdW": -0.89, "HSE06-D3(BJ)": -0.83, "ωB97M-V": -0.82, "spread": "0.20 eV (27%)"}, "vibrations": "calculated", "desorption": {"log10_prefactor_per_second_at_250_C": 16.9, "log10_rate_constant_per_second": {"r²SCAN+rVV10": [9.3, 11.7], "rev-vdW-DF2": [9.9, 11.2], "optB88-vdW": [7.5, 9.3], "HSE06-D3(BJ)": [9.9, 11.0], "ωB97M-V": [8.4, 10.0, 11.1]}}}, "fastest_reaction_by_r²SCAN+rVV10_at_250_C": {"equation": "N–H* + hexyne → N–(hexyne·H)*", "doubts": ["Some of these results are doubtful; see the notes after them."], "sort": "addition of the face's N–H across its C≡C bond", "lengths_at_its_top_Å": {"N–H, parting": 1.05, "H–C, forming": 1.93, "C–N, forming": 1.87}, "bader_charge_of_the_gas's_atoms_at_its_end_e": 0.39, "barrier_eV": {"r²SCAN+rVV10": 1.89, "rev-vdW-DF2": 1.79, "optB88-vdW": 1.88, "HSE06-D3(BJ)": 1.98, "ωB97M-V": 2.16, "spread": "0.37 eV (20%)"}, "top_eV": {"r²SCAN+rVV10": 1.15, "rev-vdW-DF2": 1.1, "optB88-vdW": 0.99, "HSE06-D3(BJ)": 1.15, "ωB97M-V": 1.34, "spread": "0.35 eV (30%)"}, "reaction_energy_eV": {"r²SCAN+rVV10": -1.73, "rev-vdW-DF2": -1.67, "optB88-vdW": -1.76, "HSE06-D3(BJ)": -1.84, "ωB97M-V": -1.67, "spread": "0.17 eV (10%)"}, "vibrations": "calculated", "log10_prefactor_per_second_at_250_C": 11.1, "notes_on_the_results": {"doubts": ["Its reaction energy is that of a lower form of the product, to which no way was calculated."]}}, "log10_rate_of_the_fastest_reaction_per_site_per_second": {"r²SCAN+rVV10": [-15.0, -12.3, -10.4], "rev-vdW-DF2": [-14.4, -11.8, -10.0], "optB88-vdW": [-13.1, -9.0], "HSE06-D3(BJ)": [-15.0, -12.3, -10.4], "ωB97M-V": [-17.3, -14.0, -11.8]}, "other_reactions": [{"equation": "hexyne → C₆H₁₀*, with new covalent bonds", "doubts": ["Some of these results are doubtful; see the notes after them."], "r²SCAN+rVV10": {"top_eV": 1.26, "reaction_energy_eV": -1.77}, "notes_on_the_results": {"doubts": ["Bonds changed as its surface was relaxed, so that may differ from its description.", "Its reaction energy is that of a lower form of the product, to which no way was calculated."]}}]}}, "inhibitor_layers": {"TiN(100)": {"form": "a layer of C₆H₉ from hexyne, held by C–Ti bonds (hexyne → C₆H₉* + ½ H₂)", "doubts": ["Some of these results are doubtful; see the notes after them."], "molecules_in_the_cell": 5, "molecules_per_nm2": 2.8, "height_Å": 5.1, "bonds_to_the_face": {"C–Ti": {"for_each_molecule": 2.0, "mean_Å": 2.38}}, "share_of_the_face_hidden_from_above": 0.89, "widest_opening_from_above_Å": 1.5, "widest_opening_with_one_missing_Å": 4.6, "energy_of_adding_the_first_eV": {"r²SCAN+rVV10": -0.92, "rev-vdW-DF2": -0.7, "optB88-vdW": -0.86, "spread": "0.22 eV (24%)"}, "notes_on_the_results": {"doubts": ["The program warned of the cell with 1 molecule (density in vacuum).", "The program warned of the cell with 2 molecules (density in vacuum).", "The program warned of the cell with 3 molecules (density in vacuum).", "The program warned of the cell with 4 molecules (density in vacuum).", "The program warned of the cell with 5 molecules (density in vacuum).", "The program warned of the cell with 6 molecules (density in vacuum).", "The program warned of the layer with a hole (density in vacuum)."]}}, "Si₃N₄": {"no_layer": "No layer was built, since by r²SCAN+rVV10 the whole molecule leaves within a second even at 100 °C, and no reaction that was found would leave a lasting product within an hour at 1 kPa and up to 400 °C."}}, "precursor_on_a_full_layer": {"TiN(100)": {"not_searched": ["No attack on the inhibitor was searched, since none of the usual sorts suits it and this precursor.", "The clean face's reaction Ru(dmbd)(CO)₃ → RuC₉H₁₀O₃*, with new covalent bonds wasn't searched here.", "The products of scission of its Ru–dmbd bond didn't keep their bonds as DFT relaxed them."], "whole_molecule": {"held_by": "bonding of its O to the face's Ti", "shortest_distances_Å": {"its O to the face's Ti": 2.51}, "height_of_its_Ru_above_the_undisturbed_layer's_highest_heavy_atom_Å": 0.5, "bader_charge_of_the_bound_molecule_e": -0.04, "binding_energy_eV": {"r²SCAN+rVV10": -0.66, "rev-vdW-DF2": -0.44, "optB88-vdW": -0.75, "spread": "0.31 eV (47%)"}, "vibrations": "estimated", "desorption": {"log10_prefactor_per_second_at_250_C": 18.7, "log10_rate_constant_per_second": {"r²SCAN+rVV10": [13.0, "at once"], "rev-vdW-DF2": ["at once", "at once", "at once"], "optB88-vdW": ["at once"]}}}, "fastest_reaction_by_r²SCAN+rVV10_at_250_C": {"equation": "Ru(dmbd)(CO)₃ → Ru(dmbd)(CO)₂* + CO*", "doubts": ["Some of these results are doubtful; see the notes after them."], "sort": "scission of its Ru–CO bond", "lengths_at_its_top_Å": {"Ru–C, parting": 2.09}, "barrier_eV": {"r²SCAN+rVV10": 2.14, "rev-vdW-DF2": 2.32, "optB88-vdW": 2.24, "spread": "0.18 eV (8%)"}, "top_eV": {"r²SCAN+rVV10": 1.47, "rev-vdW-DF2": 1.88, "optB88-vdW": 1.5, "spread": "0.41 eV (28%)"}, "reaction_energy_eV": {"r²SCAN+rVV10": 0.6, "rev-vdW-DF2": 0.88, "optB88-vdW": 0.51, "spread": "0.37 eV (62%)"}, "vibrations": "estimated", "log10_prefactor_per_second_at_250_C": 10.6, "notes_on_the_results": {"doubts": ["By r²SCAN+rVV10 at 250 °C its product mostly falls back, so its rate rests on the assumed further step, and would be higher if that is quicker.", "Its saddle wasn't followed down to the reactants and the products."]}}}}, "precursor_on_a_layer_with_one_molecule_missing": {"TiN(100)": "Its search failed, or found no lasting reaction though the full layer's did, so no value is given."}, "comparison": {"about": "These are calculated steps on ideal slabs, and no forecast of whether or where a film grows, even where the methods agree. A rule that we built on such steps called 22 of 50 published cases of selective deposition rightly (44%), where always saying “no selectivity” gets 25. What follows comes from the same states as the rates above. The precursor's uptake is how often an empty site gains it for at least a second. Where the bound molecule stays that long, every collision is assumed to count, less any that a calculated saddle before that state turns back. Otherwise it's the collisions times the chance of its likeliest reaction that leaves its central atom there. It has a range where a product can fall back or carry that atom off, or where the whole molecule, if it ignored its neighbours, would fill most sites but leaves within a second, as the further step that uses that state up takes a second or no time. Where r²SCAN+rVV10 has a by-product leave within that second, its calculated exit is the further step, and gives no range. By our own criterion the inhibitor stays where a lone molecule takes the layer's form within 100 s at 100 Pa, and then can't return to the gas within a second. A form that loses an H to a metal, or an acidic one to a bare metallic nitride's N or a metal's adsorbed O (whose hop to the metal is assumed), stays instead unless it's over 0.2 eV uphill in free energy, with that H adsorbed or gone as H₂ at 0.1 Pa, and always where we lack the H's energy. The layer is then taken to be complete, unless heat removes one of its molecules, or takes one over the top of a scission on a metal (other than a β hydrogen's), within a second, which may only thin it, and the precursor then has no rate. Nor has it where a form that wouldn't last crosses such a top, or loses one of two fragments other than H, sooner than it returns to the gas. Otherwise, where no form stays the surface is taken to be clean, though a few molecules may still break there, and where only another form does, whose layer wasn't calculated, the precursor has no rate. A layer is full by our own cut-off on what a further molecule gains, and a missing molecule's site is as it was before the inhibitor came. Further bonds, cross-links and reactions of a molecule's leftover ligands are left out, and only a few sorts of loss were searched. A form that has given off a by-product is assumed not to return, though on a hydroxylated oxide it might, by taking a neighbouring OH's proton.", "the_inhibitor's_fate": {"TiN(100)": {"note": "These leave out its decomposition, which has no calculated rate.", "r²SCAN+rVV10": ["stays unless it decomposes", "stays unless it decomposes", "stays unless it decomposes"], "rev-vdW-DF2": ["reacts too slowly to stay", "reacts too slowly to stay", "stays but may not fill its layer"], "optB88-vdW": ["stays unless it decomposes", "stays unless it decomposes", "stays unless it decomposes"]}, "Si₃N₄": {"r²SCAN+rVV10": ["reacts too slowly to stay", "reacts too slowly to stay", "reacts too slowly to stay"], "rev-vdW-DF2": ["reacts too slowly to stay", "reacts too slowly to stay", "reacts too slowly to stay"], "optB88-vdW": ["reacts too slowly to stay", "reacts too slowly to stay", "reacts too slowly to stay"], "HSE06-D3(BJ)": ["reacts too slowly to stay", "reacts too slowly to stay", "reacts too slowly to stay"], "ωB97M-V": ["reacts too slowly to stay", "reacts too slowly to stay", "reacts too slowly to stay"]}}, "log10_of_the_precursor's_uptake_on_TiN(100)_over_that_on_Si₃N₄": {"without the inhibitor": {"rev-vdW-DF2": ["15.7 to 17.1", "12.1 to 13.4", "9.7 to 10.9"], "optB88-vdW": [14.2, 12.3, 10.6]}}, "at_250_C": {"the inhibitor": "By r²SCAN+rVV10, on TiN(100) the inhibitor stays unless it decomposes, and on Si₃N₄ it reacts too slowly to stay. On TiN(100) the layer's form lasts only if the H that it loses is carried off. On TiN(100) no rate is given for the layer's loss by heat or H₂. By rev-vdW-DF2, on TiN(100) it reacts too slowly to stay.", "without the inhibitor": "By r²SCAN+rVV10, on TiN(100) the precursor is taken up by reacting (Ru(dmbd)(CO)₃ → Ru(CO)₃* + dmbd*), at very roughly 10^4 s⁻¹. On TiN(100) the top is no saddle, so the rate is rough. On Si₃N₄ the precursor is taken up by reacting (Ru(dmbd)(CO)₃ → Ru(dmbd)(CO)₂* + CO), at under 10^-10 s⁻¹. Its calculated uptake is at least tenfold faster on TiN(100) by all 3 methods."}}, "run_times": {"about": "Measured hours of all the calculations that this pair draws on, most of which other records share. A card is a GPU.", "programs": ["dft", "dft", "PET-MAD-S 1.6.0", "simple-dftd3 1.7"], "r²SCAN+rVV10": {"core_hours": 1825.84, "card_hours": 0.53}, "rev-vdW-DF2": {"core_hours": 123.44}, "optB88-vdW": {"core_hours": 129.04}, "HSE06-D3(BJ)": {"core_hours": 1.07, "card_hours": 0.12}, "ωB97M-V": {"core_hours": 1.82, "card_hours": 0.23}, "searches, and other runs": {"core_hours": 554.51, "card_hours": 0.24}}}